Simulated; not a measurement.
{"material": "amorphous SiO₂/largely crystalline HfO₂ with an oxide layer of 75% Lu and 25% Ba", "family": "dipole layers between amorphous silica and largely crystalline hafnia", "design": {"dopant": "Lu", "codopant": "Ba", "share": 25}, "added_cations_1e14_per_cm2": {"Ba": 1.81, "Lu": 5.44}, "method": "Learned potentials made this structure. NEP89 quenched the two films, and PET-MAD relaxed them, and then, with every mass set to 25 u, melted the middle of the stack at 5000 K, held it at 3200 K for 4.5 ps, cooled it to 1400 K in 9 ps and then to 100 K, and relaxed it. r²SCAN at 500 eV (PAW, Γ point, dipole correction) then relaxed it for up to 12 steps, towards 0.12 eV/Å. Atoms tagged 0 stayed where the potentials put them, and those tagged 2 moved as one body. The undoped stacks' and crystalline oxides' values were calculated beforehand in the DFT code, with the same PAW files. A threshold shift is the vacuum step of a blank, which is the same stack with a layer of HfO₂, less this stack's.", "check_against_measurements": "This method missed its check: for six elements, differences between mean shifts were 0.32 V off, where 0.25 was allowed and predicting no change gives 0.44. That supports a large change's direction, and not its size. The other quantities are unchecked. No measured shift was compared for Ba. No measured shift was compared for Lu.", "limits": "There is no silicon channel, gate metal or fixed charge, and the layer was put at the interface by hand. The potentials have no explicit long-range electrostatics. PET-MAD's energies favour large dipoles more than r²SCAN's do, so it probably exaggerates differences between layers. The slab's free faces can set its gap. The melt's height is fixed by an assumed volume for each oxide, which the added thickness mostly repeats.", "note": "This is one small glass. Its step scatters from glass to glass by 0.6 to 1.2 V, depending on the layer, so only the mean of many is a prediction. A state's shares are as the DFT code divides it among the atoms, and another division would give other shares.", "zero_of_the_shifts": "The blank only adds HfO₂ to HfO₂, which should shift nothing, yet its vacuum step lies 0.26 ± 0.05 V from that of the stack with no layer, for an unknown cause. So the zero of these shifts is unsure by about that much, and those from the blank were mostly more negative than the measured ones.", "threshold_shift_of_all_cells_V": {"mean": -0.548, "standard_error": 0.073, "cells": 128, "mean_from_the_stack_with_no_layer": -0.284}, "r2SCAN": {"vacuum_step_hafnia_less_silica_eV": -1.046, "slab_gap_eV": 4.01, "highest_filled_state_shares": {"O": 0.92, "Si": 0.01, "Hf": 0.03, "Lu": 0.04, "Ba": 0.0}, "lowest_empty_state_shares": {"O": 0.56, "Si": 0.38, "Hf": 0.01, "Lu": 0.03, "Ba": 0.02}, "threshold_shift_V": -0.056, "largest_force_left_eV_per_angstrom": 0.108, "dopants": {"Ba": {"effective_coordination_number": 5.03, "oxygen_bond_angstrom": 2.636, "share_of_its_oxygens_on_Si": 0.55, "share_of_its_oxygens_on_Hf": 0.55}, "Lu": {"effective_coordination_number": 5.41, "oxygen_bond_angstrom": 2.215, "share_of_its_oxygens_on_Si": 0.37, "share_of_its_oxygens_on_Hf": 0.63}}, "Si_O_Si_bridges": 41, "oxygens_on_one_Si": 13, "O_O_bonds": 0}, "structure_from_the_learned_potentials": {"cell_angstrom": [10.5, 10.5, 29.0], "elements": "O Si O Si O O Si Si O Si O Si O O O O Si O O O O Si Si O O O Si O O O O O Si O O O O Si O O O O Si O O Si Si Si O O O Si O O Si O O O O O O Si Si O O O O O Si Si Si Si O O O O O Hf O Hf O Hf O O O O Hf O O O Hf O O O Hf Hf O O O O O Hf O O O Hf O O O O O Hf Hf Hf Hf Hf Hf O O Hf O O O O Hf Hf O Hf O O Hf O Hf O O O O Hf Hf Hf O O O O O O O O Lu Lu O O Lu O O O Lu Lu O Lu O Ba Ba", "tags": "1100011110000011101010000110011010101000100101000000110010011111111111001212111211112212122112111112212212221221121221222122121222221111221212111111111111111111111", "positions_angstrom": [[8.419, 10.324, 13.915], [0.612, 3.556, 12.551], [5.775, 4.204, 5.411], [0.482, 7.724, 6.055], [7.397, 4.171, 7.421], [10.045, 3.091, 11.466], [6.798, 1.224, 10.461], [6.101, 3.397, 14.478], [8.876, 0.808, 16.161], [7.151, 4.893, 5.974], [1.87, 5.605, 8.29], [2.647, 4.184, 8.3], [4.549, 8.046, 6.312], [10.038, 4.964, 7.286], [6.983, 2.54, 9.495], [5.765, 5.826, 10.834], [5.758, 7.051, 9.786], [0.224, 9.252, 5.51], [7.243, 7.822, 9.796], [6.677, 8.81, 7.425], [4.567, 2.835, 14.682], [1.114, 0.074, 5.963], [10.056, 5.0, 5.655], [2.691, 8.866, 8.216], [0.391, 0.531, 7.331], [5.221, 6.42, 13.306], [1.622, 5.414, 10.506], [0.072, 7.45, 7.63], [1.223, 1.496, 5.182], [0.09, 5.672, 9.894], [0.291, 0.662, 11.846], [8.544, 4.627, 5.15], [2.898, 8.294, 9.79], [0.797, 4.043, 5.174], [1.375, 4.887, 12.08], [3.434, 2.932, 5.466], [8.152, 1.214, 11.424], [5.918, 7.465, 6.944], [4.088, 4.281, 7.565], [10.306, 6.548, 5.172], [9.935, 8.709, 11.402], [8.363, 1.619, 7.516], [0.286, 5.98, 8.311], [4.248, 8.594, 14.292], [2.669, 10.062, 6.016], [6.364, 5.615, 12.378], [9.507, 0.617, 8.138], [7.537, 9.067, 8.771], [5.611, 6.534, 8.236], [2.092, 7.518, 6.003], [8.942, 9.605, 8.243], [4.738, 3.371, 6.368], [7.097, 2.113, 14.63], [9.96, 1.309, 9.513], [7.131, 2.637, 7.906], [1.788, 3.089, 7.428], [7.779, 6.332, 12.467], [5.706, 2.26, 7.139], [6.842, 6.506, 6.006], [2.354, 6.865, 10.441], [6.921, 10.364, 9.556], [9.672, 1.538, 11.06], [0.739, 9.547, 11.723], [2.499, 4.09, 9.946], [6.334, 4.618, 15.585], [2.1, 9.392, 10.737], [5.468, 1.34, 11.261], [4.514, 8.135, 10.016], [7.596, 0.606, 15.124], [5.614, 7.979, 13.715], [1.808, 2.898, 5.79], [3.081, 8.616, 6.65], [7.015, 7.78, 14.587], [2.072, 9.022, 23.846], [9.123, 0.642, 19.99], [5.572, 9.02, 23.842], [7.109, 0.017, 18.285], [1.898, 4.199, 18.496], [0.045, 3.168, 18.726], [3.823, 2.622, 23.408], [5.518, 2.715, 20.178], [3.984, 1.332, 19.642], [8.933, 8.067, 19.993], [2.343, 2.624, 19.664], [3.825, 4.092, 22.017], [7.325, 4.091, 22.026], [7.054, 6.528, 16.206], [2.081, 6.579, 23.79], [5.426, 7.947, 19.301], [0.322, 4.095, 22.029], [7.322, 2.618, 23.412], [6.112, 8.877, 12.471], [5.547, 0.177, 20.255], [9.072, 6.578, 23.797], [3.838, 6.674, 19.739], [0.528, 1.496, 19.694], [5.292, 7.431, 16.586], [0.514, 5.737, 18.076], [7.479, 3.006, 18.522], [2.076, 3.771, 23.838], [7.327, 1.366, 21.826], [5.735, 9.213, 17.459], [3.831, 6.62, 21.831], [0.315, 1.369, 21.831], [9.065, 5.515, 20.021], [5.575, 5.209, 22.314], [0.32, 9.34, 22.032], [7.326, 6.618, 21.835], [10.376, 8.972, 15.733], [3.821, 9.34, 22.025], [9.071, 3.769, 23.846], [5.646, 4.015, 18.691], [2.023, 9.369, 18.334], [3.824, 7.871, 23.418], [0.181, 6.96, 19.774], [0.322, 7.874, 23.425], [9.073, 5.21, 22.321], [2.159, 0.152, 20.153], [5.574, 1.326, 23.778], [7.323, 7.87, 23.422], [3.822, 1.365, 21.826], [6.302, 10.314, 15.764], [7.325, 9.338, 22.027], [5.574, 6.576, 23.791], [0.235, 7.111, 16.416], [0.321, 2.622, 23.416], [2.213, 7.94, 19.75], [5.574, 10.454, 22.308], [0.325, 6.621, 21.84], [9.071, 9.021, 23.85], [2.071, 10.457, 22.314], [5.57, 3.768, 23.838], [7.288, 7.017, 19.646], [3.892, 10.314, 18.0], [9.046, 5.965, 16.31], [2.03, 5.456, 20.218], [2.071, 1.33, 23.782], [9.071, 10.458, 22.315], [7.18, 1.379, 19.716], [2.076, 5.211, 22.316], [0.155, 8.291, 18.223], [9.069, 1.327, 23.789], [4.522, 2.451, 17.916], [5.583, 5.479, 20.229], [7.034, 5.574, 18.14], [3.836, 5.205, 18.3], [7.595, 8.083, 17.6], [0.842, 2.727, 13.833], [9.011, 4.499, 18.095], [0.035, 0.391, 14.691], [2.386, 8.011, 16.941], [0.619, 0.353, 18.063], [2.283, 8.722, 14.943], [2.211, 3.578, 16.65], [1.253, 9.43, 13.243], [2.143, 0.361, 15.409], [3.361, 1.923, 16.186], [9.111, 9.808, 17.821], [1.381, 6.694, 14.919], [8.199, 8.433, 12.65], [6.279, 4.091, 12.982], [4.098, 0.317, 12.767], [3.577, 5.526, 15.425]]}, "structure_after_r2SCAN": {"cell_angstrom": [10.5, 10.5, 29.0], "elements": "O Si O Si O O Si Si O Si O Si O O O O Si O O O O Si Si O O O Si O O O O O Si O O O O Si O O O O Si O O Si Si Si O O O Si O O Si O O O O O O Si Si O O O O O Si Si Si Si O O O O O Hf O Hf O Hf O O O O Hf O O O Hf O O O Hf Hf O O O O O Hf O O O Hf O O O O O Hf Hf Hf Hf Hf Hf O O Hf O O O O Hf Hf O Hf O O Hf O Hf O O O O Hf Hf Hf O O O O O O O O Lu Lu O O Lu O O O Lu Lu O Lu O Ba Ba", "tags": "1100011110000011101010000110011010101000100101000000110010011111111111001212111211112212122112111112212212221221121221222122121222221111221212111111111111111111111", "positions_angstrom": [[8.79, 10.474, 13.98], [0.574, 3.612, 12.572], [5.775, 4.204, 5.411], [0.482, 7.724, 6.055], [7.397, 4.171, 7.421], [10.039, 3.109, 11.476], [6.871, 1.218, 10.46], [6.518, 3.55, 14.524], [9.282, 0.964, 16.22], [7.151, 4.893, 5.974], [1.87, 5.605, 8.29], [2.647, 4.184, 8.3], [4.549, 8.046, 6.312], [10.038, 4.964, 7.286], [7.044, 2.539, 9.496], [5.938, 5.84, 10.865], [5.833, 7.032, 9.787], [0.224, 9.252, 5.51], [7.304, 7.805, 9.756], [6.677, 8.81, 7.425], [5.007, 2.966, 14.762], [1.114, 0.074, 5.963], [10.056, 5.0, 5.655], [2.691, 8.866, 8.216], [0.391, 0.531, 7.331], [5.538, 6.533, 13.329], [1.631, 5.443, 10.508], [0.072, 7.45, 7.63], [1.223, 1.496, 5.182], [0.098, 5.69, 9.893], [0.472, 0.756, 11.756], [8.544, 4.627, 5.15], [2.973, 8.302, 9.789], [0.797, 4.043, 5.174], [1.359, 4.913, 12.075], [3.434, 2.932, 5.466], [8.247, 1.115, 11.394], [5.918, 7.465, 6.944], [4.088, 4.281, 7.565], [10.306, 6.548, 5.172], [10.204, 8.77, 11.451], [8.363, 1.619, 7.516], [0.286, 5.98, 8.311], [4.59, 8.69, 14.37], [2.669, 10.062, 6.016], [6.648, 5.722, 12.373], [9.507, 0.617, 8.138], [7.537, 9.067, 8.771], [5.611, 6.534, 8.236], [2.092, 7.518, 6.003], [8.942, 9.605, 8.243], [4.738, 3.371, 6.368], [7.55, 2.293, 14.689], [9.985, 1.35, 9.482], [7.131, 2.637, 7.906], [1.788, 3.089, 7.428], [8.042, 6.483, 12.39], [5.706, 2.26, 7.139], [6.842, 6.506, 6.006], [2.374, 6.892, 10.434], [6.907, 10.366, 9.537], [9.75, 1.544, 11.04], [0.972, 9.663, 11.744], [2.506, 4.107, 9.947], [6.765, 4.789, 15.606], [2.292, 9.454, 10.743], [5.572, 1.413, 11.286], [4.583, 8.1, 10.02], [7.995, 0.774, 15.192], [5.935, 8.086, 13.749], [1.808, 2.898, 5.79], [3.081, 8.616, 6.65], [7.355, 7.883, 14.603], [2.6, 9.157, 23.899], [9.645, 0.771, 20.038], [6.1, 9.155, 23.895], [7.617, 0.147, 18.345], [2.406, 4.317, 18.56], [0.557, 3.303, 18.801], [4.351, 2.758, 23.461], [6.037, 2.848, 20.254], [4.502, 1.464, 19.706], [9.45, 8.175, 20.06], [2.859, 2.749, 19.722], [4.353, 4.227, 22.07], [7.852, 4.226, 22.079], [7.51, 6.674, 16.267], [2.609, 6.714, 23.844], [5.945, 8.085, 19.38], [0.85, 4.23, 22.082], [7.849, 2.753, 23.466], [6.391, 9.012, 12.508], [6.059, 0.305, 20.303], [9.599, 6.713, 23.85], [4.372, 6.798, 19.797], [1.045, 1.621, 19.745], [5.759, 7.572, 16.698], [1.032, 5.87, 18.108], [8.001, 3.135, 18.592], [2.604, 3.906, 23.891], [7.854, 1.501, 21.88], [6.215, 9.358, 17.547], [4.358, 6.756, 21.885], [0.842, 1.504, 21.884], [9.588, 5.638, 20.065], [6.103, 5.345, 22.367], [0.848, 9.476, 22.085], [7.853, 6.754, 21.888], [10.8, 9.137, 15.833], [4.348, 9.476, 22.078], [9.598, 3.905, 23.899], [6.166, 4.133, 18.762], [2.521, 9.495, 18.388], [4.351, 8.007, 23.472], [0.704, 7.078, 19.831], [0.85, 8.009, 23.479], [9.6, 5.346, 22.375], [2.674, 0.278, 20.206], [6.101, 1.462, 23.831], [7.85, 8.006, 23.475], [4.349, 1.501, 21.879], [6.71, 10.49, 15.841], [7.852, 9.473, 22.081], [6.101, 6.712, 23.845], [0.667, 7.255, 16.486], [0.848, 2.758, 23.469], [2.754, 8.06, 19.782], [6.101, 10.589, 22.362], [0.852, 6.756, 21.893], [9.598, 9.157, 23.903], [2.598, 10.593, 22.368], [6.097, 3.904, 23.892], [7.809, 7.142, 19.703], [4.376, 10.467, 18.024], [9.505, 6.092, 16.356], [2.546, 5.583, 20.269], [2.598, 1.466, 23.836], [9.598, 10.593, 22.369], [7.703, 1.505, 19.768], [2.603, 5.346, 22.369], [0.663, 8.43, 18.309], [9.596, 1.463, 23.842], [5.057, 2.574, 17.988], [6.114, 5.612, 20.284], [7.536, 5.7, 18.183], [4.351, 5.327, 18.365], [8.091, 8.218, 17.639], [0.802, 2.788, 13.858], [9.521, 4.628, 18.132], [0.411, 0.598, 14.745], [2.844, 8.177, 16.948], [1.138, 0.499, 18.101], [2.613, 8.879, 14.958], [2.739, 3.668, 16.727], [1.542, 9.643, 13.253], [2.559, 0.542, 15.377], [3.877, 1.989, 16.276], [9.618, 9.948, 17.856], [1.764, 6.849, 14.956], [8.478, 8.586, 12.702], [6.659, 4.21, 13.012], [4.258, 0.429, 12.837], [4.01, 5.709, 15.557]]}, "run_times": ["melt and quench of 2 cells with the learned potential PET-MAD, 64 runs (163 atoms): 1,997 to 6,034 s each on 4 vCPUs (AMD EPYC, Intel Xeon).", "r²SCAN relaxation, 128 runs (163 atoms): 150 to 2,032 s each on 16 vCPUs (AMD EPYC, Intel Xeon).", "HSE06 single point, 4 runs (163 atoms): 460 to 1,134 s each on 16 vCPUs (AMD EPYC, Intel Xeon)."]}